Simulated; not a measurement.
{"formula": "BaAu2O4", "space_group": "I4_1/a", "property": "relaxed structure and formation energy", "method": {"name": "r²SCAN", "program": "our DFT code", "known_error": "On oxides and halides in our tests, it missed measured formation enthalpies by 0.07 eV per atom and volumes by 1% on average. Its competing phases and elements may have used any of our builds. Put on one zero, their energies agreed within 0.13 meV per atom in nine of ten, but about one magnetic run in fifty ended in another state."}, "notes": ["A learned potential took the relaxation's first steps, and DFT finished it. No distortion of lower symmetry was looked for, except any that an order of spins or orbitals brings, so the crystal may be unstable against one.", "The values with spin–orbit coupling rest on a further run, with no atom moved. All the others leave it out. In our tests on six compounds, our DFT code and VASP differed by 0.01 eV per atom on average in the coupling's effect on the formation energy.", "The hull is built from a list of measured and predicted phases of these elements, in the same method. Most of those were relaxed by a learned potential and then loosely by DFT, which in a few left the potential's cell as it was.", "In our tests the cohesive energies of 22 transition metals missed by 0.4 eV per atom on average, and a compound carries its elements' errors in proportion.", "The formation energy is relative to bcc Ba, fcc Au and O₂ molecules.", "Our list of phases has no other structure of this formula, so none was compared.", "In our tests on compounds of Rh, Ir, Pd, Pt or Au with oxygen or a halogen, the gap in r²SCAN was typically 30 to 50% narrower than HSE06's, which may itself be too wide."], "structure": {"origin_choice": 2, "cell": {"a": 6.472, "c": 10.27}, "sites": [["Ba", "4a", 0, 0.25, 0.125], ["Au", "8d", 0, 0, 0.5], ["O", "16f", 0.1491, 0.0153, 0.3291]], "relaxed_in": "r²SCAN", "before_relaxation": {"source": "a measured one from the Crystallography Open Database", "space_group": "I4_1/a", "origin_choice": 2, "cell": {"a": 6.43, "c": 10.251}, "sites": [["Ba", "4a", 0, 0.25, 0.125], ["Au", "8d", 0, 0, 0.5], ["O", "16f", 0.1476, 0.0165, 0.3282]]}}, "values": {"formation_energy_eV_per_atom": -1.218, "energy_above_hull_meV_per_atom": 0, "cohesive_energy_eV_per_atom": 4.11, "band_gap_eV": 1.84, "gap_is_direct": false, "least_direct_gap_eV": 1.89, "density_g_per_cm3": 9.19, "volume_Å3_per_atom": 15.37, "magnetic_order": "none", "formation_energy_with_spin_orbit_eV_per_atom": -1.244, "band_gap_with_spin_orbit_eV": 1.75, "least_direct_gap_with_spin_orbit_eV": 1.78, "dimensions_of_bonding": 3, "is_polar": false, "nearest_neighbours_Å": {"Au–O": 2.01, "Ba–O": 2.76}, "neighbours": {"Ba": "8 O (4 at 2.76 and 4 at 2.77 Å)", "Au": "4 O at 2.01 Å [AuO₄ square, angles 86 to 94°]", "O": "2 Au at 2.01 Å (118° apart) and 2 Ba at 2.76 and 2.77 Å"}, "shortest_distances_of_other_pairs_Å": {"Au–Au": 3.24, "Ba–Au": 3.84}, "lowest_mixture_of_other_formulas": [{"formula": "Au2O3", "space_group": "Fdd2", "share_of_atoms": 0.571, "formation_energy_eV_per_atom": -0.144, "structure_is_from": "the Materials Project"}, {"formula": "Ba5Au2O8", "space_group": "I4/mmm", "share_of_atoms": 0.429, "formation_energy_eV_per_atom": -2.121, "structure_is_by_analogy": true}], "energy_above_that_mixture_meV_per_atom": -227}, "measured": ["Measured at an unlisted temperature: a = 6.430 Å and c = 10.251 Å (Krämer and Jansen, Journal of Solid State Chemistry, 1995; COD 1510361). The relaxed volume is 1.5% larger. In the measured cell, the relaxed fractional coordinates put every atom within 0.02 Å of its measured place.", "Measured: volume 15.14 Å³/atom (diffraction)."], "notes_on_the_results": {"notes": ["Through its 8 O, Ba shares edges with 4 Ba and 4 Au, and corners with 8 Au. Through its 4 O, Au shares edges with 2 Ba, and corners with 4 Ba and 4 Au (Au–O–Au 118°).", "The relaxed crystal is itself among the listed phases, one from the Materials Project, and the Materials Project or the COD lists a sample in its space group.", "No moments survive from a start with parallel spins.", "The band gap is indirect, from Γ to a point near k = (0, 0, 0.5). The least direct gap lies at Γ. Here k is in the reciprocal axes of the conventional cell."]}, "run_times": {"relaxation_and_ground_state": ["Our DFT code, r²SCAN single point, 3 runs (14 atoms): from 6 s (3×3×3 k-mesh) to 26 s (4×4×4 k-mesh, spin-polarised) on 4 vCPUs, summing to 54 s.", "Our DFT code, r²SCAN relaxation (14 atoms, 4×4×4 k-mesh, 5 steps): 14 s on 4 vCPUs (Intel Xeon 6975P-C).", "Our DFT code, r²SCAN single point with band energies, 3 runs (14 atoms, 4×4×4 k-mesh): from 6 s (bands at 15 k-points) to 28 s (bands at 34 k-points) on 4 vCPUs, summing to 54 s.", "Our DFT code, r²SCAN+SOC single point with band energies (14 atoms, 3×3×3 k-mesh, bands at 10 k-points): 30 s on 4 vCPUs (Intel Xeon Platinum 8488C).", "Together these used 10 vCPU-minutes."]}}